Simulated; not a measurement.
{"formula": "CdZnTeSe", "space_group": "R3m", "property": "electric field gradients and quadrupole couplings", "method": {"name": "r²SCAN+rVV10", "program": "dft", "known_error": "In our tests on 74 crystals, 83 quadrupole couplings of various elements lay typically 10% from the measured ones, and within 25% four times in five, though small ones can be far off."}, "notes": ["The gradients are for atoms at rest. Vzz is the tensor's principal value of largest size. A coupling is the size of eQVzz/h, for the isotope's tabulated quadrupole moment Q (Stone, IAEA, INDC(NDS)-0833, 2021).", "Spin–orbit coupling is left out, which can move the gradients at and beside Te. In our tests it moved some heavy elements' by next to nothing, and Bi's in Bi₂Se₃ by over half.", "The remaining notes are on the crystal's structure and ground state.", "The ground state's two gaps alone don't show whether spin–orbit coupling has inverted the bands.", "With spin–orbit coupling a gap in r²SCAN+rVV10 is usually too narrow, unless the bands are inverted, so it needn't be nearer the real one than the gap without."], "caution": "The crystal's structure or ground state is in some doubt; see the notes after the results.", "structure": {"cell": {"a": 4.278, "c": 21.39}, "sites": [["Cd", "3a", 0, 0, 0], ["Zn", "3a", 0, 0, 0.4873], ["Te", "3a", 0, 0, 0.6099], ["Se", "3a", 0, 0, 0.1226]], "relaxed_in": "r²SCAN+rVV10", "starting_structure": "a calculated one from the Alexandria database"}, "values": {"sites": {"Cd": {"Vzz_1e21_V_per_m2": -1.9, "asymmetry": 0.0}, "Zn": {"Vzz_1e21_V_per_m2": -0.44, "asymmetry": 0.0, "Vzz_axis": "along c (towards a neighbouring Te)", "isotope": "67Zn", "quadrupole_coupling_size_MHz": 1.31, "highest_NQR_line_MHz": 0.392}, "Te": {"Vzz_1e21_V_per_m2": 14.7, "asymmetry": 0.0}, "Se": {"Vzz_1e21_V_per_m2": -5.04, "asymmetry": 0.0}}}, "ground_state": {"method": "r²SCAN+rVV10", "program": "dft", "energy_above_hull_meV_per_atom": 105, "magnetic_order": "none"}, "notes_on_the_results": {"notes": ["The remaining notes are on the crystal's structure and ground state.", "In r²SCAN+rVV10, a gap as narrow as this crystal's is often half the real one, or less."]}, "run_times": {"this_property": ["r²SCAN+rVV10 single point with electric field gradients (4 atoms, 392 k-points): 14 s on 4 vCPUs (AMD EPYC)."]}}